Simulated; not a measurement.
{"step": "Ta(CH3O)(NH)* → Ta(CH3O)N* + H*", "face": "ε-TaN(10-11)", "about": "Part of a network of reactions for the thermal atomic layer deposition of TaN on itself. The slab was cut from the crystal at rev-vdW-DF2's lattice (a = 5.210, c = 2.913 Å), and is 9.2 Å thick, with its lowest 58% of atoms held and N outermost. In rev-vdW-DF2 it had the lowest surface energy of 12 endings with the film's own formula, of 4 low-index faces that aren't polar, each in its smallest cell. In rev-vdW-DF2's tests of this slab with Cl, CO and an adatom, a finer k-mesh than the energies' moved an energy of adsorption by up to 0.02 eV (0.7%), a wider cell (where the site was the same) by 0.006 eV (0.3%), and more held layers by 0.03 eV (1.1%), where the percentages are of those energies' mean size. Vibrations are taken on a rigid slab, so by the reduced mass the stretch of a bond to one of its N, other than H's, can be a quarter or more too low. The film is taken to be this form of the crystal, though it may grow in another, or be amorphous.", "method": "Plane-wave PAW DFT in our DFT code. rev-vdW-DF2 made the structures and vibrations, from starts that learned potentials proposed, and r²SCAN+rVV10, optB88-vdW and RPBE are single points on those structures. optB88-vdW is close kin to rev-vdW-DF2, so their agreement shows little, and RPBE has no dispersion, so it binds large fragments too weakly. A star marks what is adsorbed. Each fragment is alone in its cell on a clean face, where a film that grows is crowded and rough. Energies are electronic, with no zero-point energy unless they say so. The slab is Ta48N48, with its lowest 56 atoms held, in a cell of 1.12 nm² by 27.5 Å, with a dipole correction. Its k-mesh is 2×2 shifted for structures and 3×3 shifted for energies, which are extrapolated from a Gaussian smearing of 0.2 eV. Each energy had a search for lower electronic states. rev-vdW-DF2's also tested for a magnet, and the other methods have spin only where it found one. Wavenumbers are with the slab held still, so by the reduced mass the stretch of a bond to one of its atoms is too low, by up to about half where that atom is much the lighter. Reactants and products are each at their lowest found, and apart, from runs that aren't among those timed here. Atoms count as bonded within 1.22 times the sum of their covalent radii plus 0.1 Å, and hollows of different stacking aren't told apart.", "search": "The learned potential PET-MAD began 18 scans and 40 guesses with the bonds half made, and refined the lowest, which it also tried at 24 other places. Another learned potential climbed from 32 copies of the lowest tops. DFT tried 4 of the lowest paths, and a lower one may exist. Moves between sites and conformers are taken to be faster than the step. One calculator jumped between all these structures, which is the likely cause of any warning on its trajectory's energy.", "known_errors": ["Against 15 barriers of small molecules on Ru, Rh, Ir and NiAl, derived from measurements (three are those of functionals that match molecular beams, one of them RPBE), the mean absolute error was 0.41 eV (46% of the mean size) in rev-vdW-DF2, 0.50 (55%) in r²SCAN+rVV10, 0.35 (39%) in optB88-vdW and 0.16 (18%) in RPBE. On average rev-vdW-DF2 put the 7 from the gas 0.56 eV (77%) too low, the 5 splittings on the surface 0.29 eV (31%) too low and the 3 recombinations 0.28 eV (22%) too high. In rev-vdW-DF2, 29 differences between them of over 0.2 eV (0.87 on average) were 58% off, and 86% had the right sign. So rev-vdW-DF2 missed our pass mark (0.2 eV and 25%, with differences under 50% off and 85% right in sign). RPBE met it. Trends between faces are barely tested. No measured case had a halogen, a precursor or a large ligand, or was on Mo or a silicide.", "In all 26 whole reactions that were checked against tabulated enthalpies (of metal halides, carbonyls and RuO₄), all four methods put the way from the gaseous precursor to the film too far uphill, by a mean 1.6 to 1.9 eV a molecule (47% to 57% of the mean size). Their spread doesn't show this error, and how it's shared among the steps is unknown.", "A random 162 steps were searched again on PET-MAD alone, about three times as hard and from another seed. In rev-vdW-DF2 its top was over 0.1 eV lower (about 14% of a typical barrier) in 24, and that much higher in 11. Only 10 of the lower ones were converged saddles that lead to the products, and those were at most 0.5 eV lower.", "As a test of the program alone, VASP made r²SCAN+rVV10 single points on the same structures for 1099 steps of smaller fragments without spin. Its barriers differed from our DFT code's by a mean 0.004 eV (0.6% of their mean size), and by at most 0.03."], "outcome": "The top is a saddle that was converged on DFT's forces, with a negative curvature along its mode. DFT relaxations from its two sides gave the structures before and after it. Those could stop at 0.05 eV/Å, so either may be a shelf and no true minimum.", "top_above_the_reactants_eV": {"rev-vdW-DF2": 0.72, "r²SCAN+rVV10": 0.8, "optB88-vdW": 0.82, "RPBE": 0.91, "range": "0.19 eV, 23% of their mean size (0.10 eV without RPBE)"}, "reaction_energy_eV": {"rev-vdW-DF2": -0.72, "r²SCAN+rVV10": -0.72, "optB88-vdW": -0.69, "RPBE": -0.54, "range": "0.18 eV, 27% of their mean size (0.03 eV without RPBE)", "signs": "agree"}, "rates": {"about": "By transition-state theory, at kT/h over the highest in free energy of the top and the two sides, with no tunnelling, diffusion or count of equivalent paths. Where two fragments meet, a constant is per site, and is to be multiplied by both coverages. The adsorbate's atoms vibrate harmonically on a rigid slab, with imaginary modes and those under 50 cm⁻¹ raised to that, which understates the entropy of what is loosely bound.", "°C": [200, 300, 400], "forward": {"rev-vdW-DF2_zero_point_change_to_the_top_eV": -0.14, "rev-vdW-DF2_prefactor_over_the_top_at_300_°C_per_s": "6.2e+12", "log10_rate_constant_per_s": {"rev-vdW-DF2": [6.6, 7.7, 8.5], "r²SCAN+rVV10": [5.8, 7.1, 8.0], "optB88-vdW": [5.6, 6.9, 7.8], "RPBE": [4.6, 6.1, 7.1], "range": [2.0, 1.6, 1.4], "range_without_RPBE": [1.0, 0.8, 0.7]}}, "backward": {"rev-vdW-DF2_zero_point_change_to_the_top_eV": -0.05, "rev-vdW-DF2_prefactor_over_the_top_at_300_°C_per_s": "6.4e+12", "log10_rate_constant_per_s": {"rev-vdW-DF2": [-2.1, 0.6, 2.4], "r²SCAN+rVV10": [-2.9, -0.1, 1.9], "optB88-vdW": [-2.7, 0.0, 2.0], "RPBE": [-2.1, 0.5, 2.4], "range": [0.8, 0.7, 0.5], "range_without_RPBE": [0.8, 0.7, 0.5]}}}, "in_rev-vdW-DF2": {"apart": {"Ta(CH3O)(NH)*": "Ta to 1 N and 4 Ta; N to 2 Ta", "Ta(CH3O)N*": "Ta to 2 N and 4 Ta; N to 2 Ta", "H*": "H to 2 Ta"}, "along_the_path": {"before": {"eV_against_the_top_on_the_structures_mesh": -0.66, "parting_N7–H8_Å": 1.02, "bonded": "Ta to 2 N and 4 Ta; N to 2 Ta"}, "top": {"eV_against_the_top_on_the_structures_mesh": 0.0, "parting_N7–H8_Å": 1.32, "bonded": "Ta to 2 N and 4 Ta; N to 2 Ta; H to 1 Ta"}, "after": {"eV_against_the_top_on_the_structures_mesh": -1.02, "parting_N7–H8_Å": 2.37, "bonded": "Ta to 2 N and 4 Ta; N to 2 Ta; H to 2 Ta"}}, "at_the_top": {"bonds_to_the_slab_Å": {"Ta1–N(s)": [1.99, 2.09], "Ta1–Ta(s)": [2.88, 2.99, 3.04, 3.5], "N7–Ta(s)": [2.22, 2.3], "H8–Ta(s)": [1.97]}, "own_bonds_Å": {"C2–H3": 1.1, "C2–H4": 1.1, "C2–H5": 1.1, "Ta1–O6": 1.89, "C2–O6": 1.41, "Ta1–N7": 1.94, "N7–H8": 1.32}, "bader_charge_e": 0.17, "bader_charges_e": {"Ta1": 2.1, "C2": 0.53, "H3": 0.02, "H4": 0.02, "H5": 0.02, "O6": -1.17, "N7": -1.34, "H8": -0.02}, "work_function_eV": {"clean": 4.28, "with_it": 3.86}, "d_band_centre_of_the_bonded_atoms_when_clean_eV": 0.95, "largest_move_of_a_slab_atom_Å": 0.2, "wavenumbers_cm-1": "1297i 25 50 66 94 127 160 170 184 329 423 511 652 924 1127 1140 1145 1430 1435 1441 1444 2920 2989 2996", "structure_Å": "Ta1 0.00 0.00 1.06; C2 -0.79 1.49 3.82; H3 -1.63 1.03 4.37; H4 -1.13 2.44 3.37; H5 0.03 1.70 4.52; O6 -0.34 0.60 2.82; N7 1.42 -1.30 0.85; H8 2.70 -1.48 0.54; Ta(s) -1.67 0.30 -1.27; Ta(s) 0.29 2.90 -0.87; Ta(s) 0.36 -2.39 -0.77; N(s) 0.41 0.86 -0.81; Ta(s) 2.54 0.19 -0.50; N(s) -1.24 -1.28 0.17"}}, "run_times": ["a search for a fragment's poses with the learned potential PET-MAD (104 atoms): 665 s on 16 vCPUs (Intel Xeon).", "a search for a step's saddles with the learned potential PET-MAD (104 atoms): 1,063 s on 16 vCPUs (AMD EPYC).", "rev-vdW-DF2 search for a saddle and its ends in our DFT code, with the learned potential PET-MAD choosing the steps, 2 runs (104 atoms): 1,644 to 4,356 s each on 16 vCPUs (Intel Xeon).", "rev-vdW-DF2 relaxation of a slab in our DFT code (96 atoms): 72 s on 16 vCPUs (AMD EPYC).", "rev-vdW-DF2 single point on a slab in our DFT code, with a search for lower electronic states, 3 runs (96 to 104 atoms): 88 to 2,168 s each on 16 vCPUs (AMD EPYC, Intel Xeon).", "r²SCAN+rVV10 single point on a slab in our DFT code, with a search for lower electronic states, 2 runs (96 to 104 atoms): 280 s each on 16 vCPUs (AMD EPYC).", "optB88-vdW single point on a slab in our DFT code, with a search for lower electronic states, 2 runs (96 to 104 atoms): 127 to 606 s each on 16 vCPUs (Intel Xeon).", "RPBE single point on a slab in our DFT code, with a search for lower electronic states, 2 runs (96 to 104 atoms): 103 to 112 s each on 16 vCPUs (AMD EPYC, Intel Xeon).", "searches for saddles and their ends with a learned potential, and not DFT (104 atoms): 25 s on one shared H100.", "rev-vdW-DF2 force constants of an adsorbate by finite differences in our DFT code, 2 runs (104 atoms): 628 to 722 s each on 16 vCPUs (AMD EPYC)."]}